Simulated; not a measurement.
{"formula": "In4SnS8", "space_group": "R3m", "property": "orbital make-up of the electronic states", "method": {"name": "r²SCAN, with Löwdin's projections of the states", "program": "our DFT code", "known_error": "In our tests on 61 crystals, our DFT code and VASP agreed within 0.05 eV on a centre and 1 point on a share nine times in ten, but another choice of orbitals often changes a share by 10 to 60% of itself, and typically moves a centre by 0.1 eV, or by 0.3 for an early metal's d and 0.7 for a metal's p."}, "notes": ["Our DFT code projects the states on free atoms' orbitals, made orthogonal by Löwdin's method, and our own script averages over energy, so counts and shares are approximate.", "A shell's centre is the mean energy of the middle 80% of its filled states, over all its element's atoms, and its marks are the means around their 10% and 90% points. Its count includes its share of the bonds, so a formally empty shell has one too.", "Energies are from the valence-band top, and states are counted down to −17 eV. A shell may have gaps between its marks, so its centre is a mean and needn't be a level. Weight in a distant band can pull a mark far out, and the centre too.", "The shares of the highest filled and the lowest empty state are means over any states that are degenerate with them. Those within 0.3 eV can differ, since a flatter band nearby can outweigh that state.", "The rest of the states lies in shells that aren't named, such as most elements' outer s, or in no orbital, as between the atoms.", "These states are calculated without spin–orbit coupling, which would split In 5p and Sn 5p."], "values": {"filled_shells": {"In 5s": {"electrons_per_atom": 0.9, "centre_eV": -5.77, "lower_mark_eV": -12.5, "upper_mark_eV": -3.3}, "In 5p": {"electrons_per_atom": 1.5, "centre_eV": null, "lower_mark_eV": null, "upper_mark_eV": -1.4}, "Sn 5s": {"electrons_per_atom": 1.2, "centre_eV": -7.48, "lower_mark_eV": -13.2, "upper_mark_eV": -5.3}, "Sn 5p": {"electrons_per_atom": 1.9, "centre_eV": null, "lower_mark_eV": null, "upper_mark_eV": -1.9}, "S 3p": {"electrons_per_atom": 4.6, "centre_eV": -2.0, "lower_mark_eV": -4.9, "upper_mark_eV": -0.3}}, "shares_within_0.3_eV_of_the_valence_band_top_percent": {"S 3p": 96, "In 5p": 1, "the rest": 3}, "shares_within_0.3_eV_of_the_conduction_band_bottom_percent": {"S 3p": 27, "In 5s": 24, "Sn 5s": 18, "In 5p": 8, "Sn 5p": 5, "the rest": 18}, "shares_of_the_highest_filled_state_percent": {"S 3p": 96, "In 5p": 1, "the rest": 3}, "shares_of_the_lowest_empty_state_percent": {"In 5s": 32, "S 3p": 18, "Sn 5s": 17, "In 5p": 7, "Sn 5p": 4, "the rest": 22}}, "structure": {"cell": {"a": 7.594, "c": 18.581}, "sites": [["In", "3a", 0, 0, 0], ["In", "9b", 0.1541, 0.8459, 0.4657], ["Sn", "3a", 0, 0, 0.6203], ["S", "3a", 0, 0, 0.3831], ["S", "3a", 0, 0, 0.8668], ["S", "9b", 0.1543, 0.8457, 0.7147], ["S", "9b", 0.1715, 0.8285, 0.2159]], "relaxed_in": "r²SCAN", "starting_structure": "a calculated one from the Materials Project"}, "ground_state": {"method": "r²SCAN", "program": "our DFT code", "energy_above_hull_meV_per_atom": 19, "magnetic_order": "none"}, "notes_on_the_results": {"notes": ["Part of In 5p lies far down, among the s bands, which pull its lower mark down to −12.7 eV, and can pull its centre too, which comes out at −5.67 eV, so neither is given as a value.", "Part of Sn 5p lies far down, among the s bands, which pull its lower mark down to −12.5 eV, and can pull its centre too, which comes out at −5.46 eV, so neither is given as a value.", "The remaining notes are on the crystal's structure and ground state.", "At its size, the gap in r²SCAN is typically 20 to 40% too narrow, by our tests, and can be under half the real one."]}, "run_times": {"this_property": ["Our DFT code, r²SCAN single point with density of states (13 atoms, 5×5×5 k-mesh, 9×9×9 k-mesh for the density of states): 26 s on 16 vCPUs (AMD EPYC)."]}}